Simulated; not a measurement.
{"formula": "BiGa(SeO3)3", "space_group": "P2_12_12_1", "property": "Bader charges", "method": {"name": "r²SCAN, with Bader's analysis of the density", "program": "our DFT code", "known_error": "In our tests on over 100 crystals, our DFT code's and VASP's mean charges of an element differed by 0.01 e in the median, and by about 0.3 e at most, in perchlorates, where our DFT code's match a calculation with all the electrons."}, "notes": ["Sites are numbered by element in the order of the structure's list, and are given only where an element's atoms differ by 0.05 e or more.", "A Bader charge is not an oxidation state: in a salt it's usually smaller, and in an alloy it also counts how the atoms share the space.", "Our own script averages the atoms' charges, and gives any maximum of the density on a bond between two like atoms of a non-metal or metalloid to those atoms.", "The values leave out spin–orbit coupling.", "The remaining notes are on the crystal's structure and ground state.", "With spin–orbit coupling a gap in r²SCAN is usually too narrow, so it needn't be nearer the real one than the gap without."], "caution": "The crystal's structure or ground state is in some doubt; see the notes after the results.", "values": {"mean_charges_e": {"Bi": 2.09, "Ga": 2.07, "Se": 2.11, "O": -1.16}, "charges_of_unlike_sites_e": {"O1": -1.16, "O2": -1.14, "O3": -1.15, "O4": -1.16, "O5": -1.17, "O6": -1.16, "O7": -1.17, "O8": -1.19, "O9": -1.18}, "mean_basin_volumes_Å3": {"Bi": 18.7, "Ga": 6.9, "Se": 16.2, "O": 14.8}}, "structure": {"cell": {"a": 7.531, "b": 8.63, "c": 12.791}, "sites": [["Bi", "4a", 0.2148, 0.209, 0.0314], ["Ga", "4a", 0.2515, 0.2256, 0.3294], ["Se", "4a", 0.0668, 0.4472, 0.8215], ["Se", "4a", 0.0756, 0.9021, 0.2777], ["Se", "4a", 0.0894, 0.4018, 0.5425], ["O", "4a", 0.039, 0.6414, 0.8264], ["O", "4a", 0.0436, 0.3976, 0.9523], ["O", "4a", 0.0552, 0.08, 0.3336], ["O", "4a", 0.084, 0.6021, 0.5474], ["O", "4a", 0.1189, 0.3784, 0.4126], ["O", "4a", 0.136, 0.8842, 0.9481], ["O", "4a", 0.141, 0.3414, 0.2063], ["O", "4a", 0.1459, 0.9006, 0.7135], ["O", "4a", 0.1689, 0.7898, 0.373]], "relaxed_in": "r²SCAN", "starting_structure": "a calculated one from the Open Quantum Materials Database"}, "ground_state": {"method": "r²SCAN", "program": "our DFT code", "energy_above_hull_meV_per_atom": 0, "magnetic_order": "none"}, "notes_on_the_results": {"notes": ["The remaining notes are on the crystal's structure and ground state.", "The ground state's band edges weren't searched for again with spin–orbit coupling, so its gap with that may be too wide.", "Without spin–orbit coupling, a wide gap in r²SCAN of an oxide of Bi is typically within about 10% of the measured edge of absorption."]}, "run_times": {"this_property": ["Our DFT code, r²SCAN single point with Bader charges (56 atoms, 48 k-points): 67 s on 16 vCPUs (AMD EPYC)."]}}